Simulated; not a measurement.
{"step": "RhF6* + Si* → RhF5* + SiF*", "covered_by": "Si*, 10 in the cell, or 9.9 a nm²", "face": "Rh(111)", "about": "Part of a network of reactions for the thermal atomic layer deposition of Rh on itself. The slab was cut from the crystal at rev-vdW-DF2's lattice (a = 3.811 Å), and is 6.6 Å thick, with its lowest 50% of atoms held. In rev-vdW-DF2's tests of this slab with Cl, CO and an adatom, a finer k-mesh than the energies' moved an energy of adsorption by up to 0.01 eV (0.6%), a wider cell (where the site was the same) by 0.04 eV (2.1%), and more held layers by 0.06 eV (3.0%), where the percentages are of those energies' mean size. The clean slab has no moment in rev-vdW-DF2, but r²SCAN+rVV10 has a magnetic state that is 3 meV an atom lower, which isn't used.", "method": "Plane-wave PAW DFT in our DFT code. rev-vdW-DF2 made the structures and vibrations, from starts that learned potentials proposed, and r²SCAN+rVV10, optB88-vdW and RPBE are single points on those structures. optB88-vdW is close kin to rev-vdW-DF2, so their agreement shows little. RPBE has no dispersion, so it binds large fragments too weakly, to the slab and to each other. A star marks what is adsorbed. Energies are electronic, with no zero-point energy unless they say so. PET-MAD ran with D3 dispersion. The slab is Rh64, with its lowest 32 atoms held, in a cell of 1.01 nm² by 25 Å, with a dipole correction. Its k-mesh is 2×2 shifted for structures and 3×3 shifted for energies, which are extrapolated from a Gaussian smearing of 0.2 eV. Each energy had a search for lower electronic states. rev-vdW-DF2's also tested for a magnet, and the other methods have spin only where it found one. In a bond or a structure the slab's atoms are marked (s) and the layer's (l), and z is from the slab's highest atom under the layer alone. Atoms count as bonded within 1.22 times the sum of their covalent radii plus 0.1 Å, and hollows of different stacking aren't told apart. Wavenumbers are with the slab held still, so by the reduced mass the stretch of a bond to one of its atoms is too low, by up to about half where that atom is much the lighter. The layer is held still too, so the stretch of a heavy atom's bond to one of its light atoms can be several times too low. The layer serves as the surface. Its atoms stay near their places in the lowest arrangement found in which all touch the slab, and none of the slab's moves by over about 1.8 Å. Each energy is taken against that layer alone. Whatever the equation names is added to the whole layer. Whether such a layer would form, or last at a process's temperature, isn't tested here. Each reactant and product is at its lowest found, in a cell of its own with the whole layer.", "the_layer_alone_in_rev-vdW-DF2": {"copies_by_their_bonds": {"Si to 3 Rh": 10}, "contacts_of_bonding_length_between_copies": {"Si–Si": 10}}, "search": "The learned potential PET-MAD began 36 scans and 80 guesses with the bonds half made, and refined the lowest. DFT tried 2 of its lowest paths, and a lower one may exist. Moves between sites are taken to be faster than the step.", "known_errors": ["Against 15 barriers of small molecules on Ru, Rh, Ir and NiAl, derived from measurements (three are those of functionals that match molecular beams, one of them RPBE), the mean absolute error was 0.41 eV (46% of the mean size) in rev-vdW-DF2, 0.50 (55%) in r²SCAN+rVV10, 0.35 (39%) in optB88-vdW and 0.16 (18%) in RPBE. On average rev-vdW-DF2 put the 7 from the gas 0.56 eV (77%) too low, the 5 splittings on the surface 0.29 eV (31%) too low and the 3 recombinations 0.28 eV (22%) too high. In rev-vdW-DF2, 29 differences between them of over 0.2 eV (0.87 on average) were 58% off, and 86% had the right sign. So rev-vdW-DF2 missed our pass mark (0.2 eV and 25%, with differences under 50% off and 85% right in sign). RPBE met it. Trends between faces are barely tested. No measured case had a halogen, a precursor or a large ligand, or was on Mo or a silicide.", "In all 26 whole reactions that were checked against tabulated enthalpies (of metal halides, carbonyls and RuO₄), all four methods put the way from the gaseous precursor to the film too far uphill, by a mean 1.6 to 1.9 eV a molecule (47% to 57% of the mean size). Their spread doesn't show this error, and how it's shared among the steps is unknown.", "That check is of clean faces. Among spectators only two values were checked, water's binding among O on Ru and CO's barrier to burning among O on Rh (with 0.44 of a layer, against the measured 0.5), and the mean absolute error was 0.18 eV (20% of the mean size) in rev-vdW-DF2, 0.33 (37%) in r²SCAN+rVV10, 0.18 (21%) in optB88-vdW and 0.27 (30%) in RPBE. These are too few for a pass.", "A lower arrangement may exist. A fragment that is no step's reactant has seldom had such a start.", "Of 161 random states and tops on covered faces, a search twice as long from another seed found one lower by over 0.1 eV for 29 (18%), by 1.12 eV at most, and only a higher one for 25. It found one for 1 of the 2 that had none.", "In 14 random cases with no spin in the narrower cells, VASP's r²SCAN+rVV10 gave the saddles' heights over their two ends within 0.008 eV of this program's on average (1.0% of their mean size), and 0.04 eV at worst."], "outcome": "On the lowest proposed path DFT couldn't converge this step's saddle, so the barrier is only an estimate, which may be too high or too low. The top is no stationary point: DFT relaxed it with its reacting coordinates held where PET-MAD's path was highest, and with springs on any other bond within the adsorbate that was about to part. ", "top_above_the_reactants_eV": {"clean": {"rev-vdW-DF2": -0.05, "r²SCAN+rVV10": -0.01, "optB88-vdW": -0.08, "RPBE": 0.11}}, "in_rev-vdW-DF2": {"apart": {"RhF6*": "Rh to 1 Si; F to 1 Si (×3)", "Si*": "Si to 3 Rh and 2 Si"}, "at_the_top": {"bonds_to_the_slab_Å": {"F4–Si(l)": [1.64], "F6–Si(l)": [1.62], "F7–Si(l)": [1.65], "Si8–Si(l)": [2.35, 2.44, 2.59], "Si8–Rh(s)": [2.4, 2.41, 2.75]}, "own_bonds_Å": {"Rh1–F2": 1.87, "Rh1–F3": 1.87, "Rh1–F4": 2.27, "Rh1–F5": 1.87, "Rh1–F7": 2.27}, "bader_charge_e": -2.28, "bader_charges_e": {"Rh1": 1.45, "F2": -0.49, "F3": -0.51, "F4": -0.85, "F5": -0.51, "F6": -0.86, "F7": -0.85, "Si8": 0.33}, "work_function_eV": {"the_layer_alone": 5.16, "with_it": 6.8}, "wavenumbers_cm-1": "30i 35 42 63 80 99 110 145 164 172 182 188 194 224 245 251 270 343 558 577 611 616 618 630", "structure_Å": "Rh1 0.00 0.00 4.39; F2 -0.03 -1.67 5.23; F3 1.50 0.83 5.14; F4 1.61 -1.14 3.28; F5 -1.33 0.92 5.32; F6 -0.14 2.33 3.22; F7 -1.80 -0.92 3.37; Si8 -2.92 1.92 2.00; Si(l) 1.80 -1.21 1.65; Si(l) -0.51 2.01 1.68; Si(l) -1.86 -0.44 1.79; Rh(s) -3.46 0.34 0.26; Rh(s) -4.70 2.71 0.05; Rh(s) -2.01 2.71 -0.07; Si(l) -3.99 4.02 2.08"}}, "notes": ["The equation's Si* is a further atom on the whole layer, which is often bound more weakly than the layer's own, and its coverage isn't the layer's. Handing the same piece to the layer's own atoms is another step, the plain splitting.", "RhF6* is taken as it lands from the gas, with no full bond from its Rh to the slab. A form with one may be much lower, and may be the one in which it lands on another face.", "Where a top lies below the reactants or the products, the barrier is only the rise to the higher of those."], "doubts": ["Some of these results are doubtful; see the notes after them."], "notes_on_the_results": {"doubts": ["In rev-vdW-DF2 3 of 5 starts of RhF6* didn't stay as they were. The lowest of those became Rh* + 6 F*, 7.48 eV below the given state, which may be short-lived.", "On PET-MAD 72 of 112 starts of RhF6* broke up, so it may split as it lands. Its state is only the lowest that stayed whole.", "RhF6* on the clean face has a moment, but r²SCAN+rVV10 would make the whole slab a magnet. So that method ran without spin, and its energy includes rev-vdW-DF2's change with spin, of -0.07 eV.", "The top moves an atom of the slab or the layer by 0.9 Å, so it doesn't simply lie on the face as that was cut.", "The clean face's top has a moment, but r²SCAN+rVV10 would make the whole slab a magnet. So that method ran without spin, and its energy includes rev-vdW-DF2's change with spin, of -0.03 eV."]}, "run_times": ["a search for a fragment's layers with the learned potential PET-MAD (84 atoms): 1,274 s on 16 vCPUs (AMD EPYC).", "anneals by molecular dynamics, and relaxations with a learned potential, and not DFT (74 atoms): 108 s on one shared H100.", "relaxations with a learned potential, and not DFT (74 atoms): 1 s on one shared H100.", "rev-vdW-DF2 relaxation of a slab in our DFT code, 5 runs (74 atoms): 38 to 57 s each on 16 vCPUs (AMD EPYC).", "rev-vdW-DF2 single point on a slab in our DFT code, with a search for lower electronic states, 4 runs (74 to 82 atoms): 53 to 322 s each on 16 vCPUs (AMD EPYC, Intel Xeon).", "a search for a fragment's poses with the learned potential PET-MAD (81 atoms): 1,530 s on 16 vCPUs (Intel Xeon).", "a search for a step's saddles with the learned potential PET-MAD (82 atoms): 4,854 s on 16 vCPUs (AMD EPYC).", "rev-vdW-DF2 search for a saddle and its ends in our DFT code, with the learned potential PET-MAD choosing the steps (82 atoms): 2,255 s on 16 vCPUs (Intel Xeon).", "r²SCAN+rVV10 single point on a slab in our DFT code, with a search for lower electronic states, 2 runs (74 to 82 atoms): 290 to 505 s each on 16 vCPUs (Intel Xeon).", "optB88-vdW single point on a slab in our DFT code, with a search for lower electronic states, 2 runs (74 to 82 atoms): 72 to 77 s each on 16 vCPUs (AMD EPYC, Intel Xeon).", "RPBE single point on a slab in our DFT code, with a search for lower electronic states, 2 runs (74 to 82 atoms): 52 to 170 s each on 16 vCPUs (AMD EPYC, Intel Xeon).", "rev-vdW-DF2 force constants of an adsorbate by finite differences in our DFT code, 2 runs (82 atoms): 278 to 344 s each on 16 vCPUs (AMD EPYC)."]}